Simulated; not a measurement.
{"formula": "GeSi15", "space_group": "P-1", "property": "surface energy and band edges", "of": {"face": "(1 3 1)", "termination": "GeSi15, with GeSi15 at 0.79 Å beneath it as cut"}, "method": {"name": "r²SCAN on a slab, with HSE06 for the band edges that are marked so", "program": "dft", "known_error": "In our tests on ten faces, ionisation energies were on average 0.4 eV off in HSE06 and 0.8 in r²SCAN, and up to 1.1 and 1.7 too low (MgO), and seven faces' affinities 0.3 and 0.4 eV off on average, and up to 0.9 and 1.2; the surface energy is untested."}, "notes": ["The band edges given are the crystal's own.", "Broken Ge–Si and Si–Si bonds may be left dangling, and a face that rebonds can have a far lower energy and other band edges.", "The surface stress is rough: in our test on one face of a metal, it went from 0.8 to 1.9 N/m with the mesh and the thickness.", "The cut breaks 6.8 Si–Si (2.36 Å) and 1.0 Ge–Si (2.39 Å) bonds per nm², for the two new faces together.", "The slab is bare and stoichiometric. A learned potential (PET-OMat) chose its cut and starting positions, from which r²SCAN relaxed it, with its middle held. A reconstruction may have been missed."], "caution": "Some of these results are doubtful; see the notes after them.", "structure": {"cell": {"a": 8.628, "b": 9.451, "c": 9.451, "alpha": 70.53, "beta": 68.59, "gamma": 68.58}, "sites": [["Ge", "2i", 0.1288, 0.4033, 0.0324], ["Si", "2i", 0.1255, 0.1518, 0.0313], ["Si", "2i", 0.1255, 0.4058, 0.2857], ["Si", "2i", 0.1242, 0.657, 0.2814], ["Si", "2i", 0.1247, 0.9062, 0.5314], ["Si", "2i", 0.1262, 0.1561, 0.7804], ["Si", "2i", 0.1254, 0.6566, 0.5306], ["Si", "2i", 0.1254, 0.9069, 0.7806], ["Si", "2i", 0.3741, 0.7181, 0.094], ["Si", "2i", 0.3739, 0.9688, 0.3436], ["Si", "2i", 0.3753, 0.4688, 0.5934], ["Si", "2i", 0.3755, 0.7197, 0.8431], ["Si", "2i", 0.3754, 0.2176, 0.3454], ["Si", "2i", 0.3764, 0.2183, 0.5944], ["Si", "2i", 0.3756, 0.9673, 0.0938], ["Si", "2i", 0.3791, 0.47, 0.841]], "relaxed_in": "r²SCAN", "starting_structure": "a calculated one from the Open Quantum Materials Database", "slab": {"atoms": 192, "thickness_A": 18.9, "surface_cell": {"a": 10.21, "b": 20.42, "gamma": 98.2}}}, "values": {"surface_energy_J_per_m2": 1.65, "ionisation_energy_eV": 5.06, "electron_affinity_eV": 4.3, "ionisation_energy_hse06_eV": 5.25, "electron_affinity_hse06_eV": 4.13, "work_function_eV": 4.77, "gap_at_face_eV": 0.0, "tensile_surface_stress_averaged_over_directions_N_per_m": 0.2, "outer_atoms_move_out_from_slab_middle_A": {"Si": {"least": -0.54, "greatest": 0.41}, "Ge": 0.51}}, "ground_state": {"method": "r²SCAN", "program": "dft", "energy_above_hull_meV_per_atom": 2, "magnetic_order": "none"}, "notes_on_the_results": {"notes": ["The face has states of its own at the Fermi level. Moments or a larger reconstruction could open a gap and lower the energy.", "HSE06 was run on a mesh that is coarse for a slab with no gap, so its band edges are less sure.", "The remaining notes are on the crystal's structure and ground state.", "At its size, the gap in r²SCAN is typically 20 to 40% too narrow, by our tests, and can be under half the real one."]}, "run_times": {"this_property": ["The learned potential PET-OMat, first guess at the structure, which DFT may not use (32 atoms): 10 s on 4 vCPUs (AMD EPYC).", "The learned potential PET-OMat, screening and relaxations of candidate slabs, 4 runs: from 92 s (at most 128 atoms, 1 face) to 9.5 min (at most 128 atoms, 17 faces) on 16 vCPUs, summing to 15 min.", "r²SCAN relaxation in a fixed cell, 9 runs (cell with vacuum): from 2.0 min (128 atoms, 6 k-points, 9 steps) to 6.2 min (128 atoms, 8 k-points, 20 steps) on 16 vCPUs, summing to 29 min.", "r²SCAN single point, 12 runs: from 22 s (128 atoms, 2 k-points, cell with vacuum) to 4.2 min (192 atoms, 16 k-points, cell with vacuum) on 16 vCPUs (AMD EPYC), summing to 26 min.", "r²SCAN single point with band energies, 3 runs: from 10 s (32 atoms, 36 k-points, bands at 1 k-point) to 5.8 min (192 atoms, 16 k-points, bands at 14 k-points, cell with vacuum) on 16 vCPUs (AMD EPYC), summing to 12 min.", "HSE06 single point with band energies (32 atoms, 18 k-points, bands at 5 k-points): 31 s on 32 vCPUs (AMD EPYC).", "HSE06 single point, 3 runs (128 atoms, cell with vacuum): from 3.5 min (2 k-points) to 7.7 min (4 k-points) on 16 vCPUs (AMD EPYC), summing to 15 min.", "Together these used 26 vCPU-hours.", "These runs were for 3 cuts of its faces together."]}}